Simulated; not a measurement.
{"formula": "Sc5Cu4Ga", "space_group": "P4/mmm", "property": "optical response and colour of a metal", "method": {"name": "r²SCAN", "program": "dft", "known_error": "In our tests on 21 metals, its reflectance near 633 nm missed the measured one by 4 percentage points in the median, but by 19 to 28 in copper, TiN and AuAl₂, and in an earlier test by 38 in VN."}, "notes": ["The spectrum is that of independent particles, without local fields or spin–orbit coupling. The free electrons' damping isn't calculated, but taken as 0.1 eV. The transitions between bands are smeared by 0.1 eV, and their lifetimes, which would smooth peaks and dips, are left out.", "A reflectance is a flat surface's at normal incidence, and the colour is that of its mirror reflection in daylight. They and ε are means over polarisations. The film is free-standing and has that mean ε, and the sunlight is AM1.5G. The sphere is far smaller than the wavelength, and a value for a range is a mean over photon energy. The dip is the lowest clear local minimum from 390 to 750 nm, and its place is only rough.", "r²SCAN puts the filled d bands of Cu too high, so any transitions from them begin too low, in a true metal by some tenths of an eV.", "The lowest plasmon is taken as the first energy at which ε₁ rises through zero with an ε₂ under 2, or under 5 if that zero is sharp. The strongest peak of energy loss can lie far higher. Over 8 eV ε₁ often grazes zero, so the plasmon can be many eV wide, and another zero could have counted. Its energy hasn't been tested against measurement."], "structure": {"cell": {"a": 3.245, "c": 16.434}, "sites": [["Sc", "1a", 0, 0, 0], ["Sc", "2g", 0, 0, 0.1971], ["Sc", "2g", 0, 0, 0.3932], ["Cu", "2h", 0.5, 0.5, 0.0972], ["Cu", "2h", 0.5, 0.5, 0.2964], ["Ga", "1d", 0.5, 0.5, 0.5]], "relaxed_in": "r²SCAN", "starting_structure": "a calculated one from the Alexandria database"}, "values": {"unscreened_plasma_energy_of_free_electrons_eV": 4.51, "least_unscreened_plasma_energy_over_polarisations_eV": 3.77, "polarisation_of_plasmon_and_onset": "across c", "lowest_plasmon_eV": 13.27, "interband_onset_eV": null, "reflectance_percent": {"450 nm": 35, "550 nm": 42, "633 nm": 48, "650 nm": 49}, "permittivity_at_633_nm": {"ε1": -1.8, "ε2": 11}, "dip_in_reflectance": {"wavelength_nm": 460, "reflectance_percent": 35}, "interband_ε2": {"0.5 eV": 73, "0.75 eV": 23, "1 eV": 15, "1.25 eV": 12, "1.5 eV": 12, "2 eV": 11, "3 eV": 9.7, "5 eV": 9.0}, "plasmonic_quality_−ε1/ε2_at_633_nm": 0.16, "colour_CIELAB": {"L*": 71, "a*": 2, "b*": 8, "C*": 8}, "sunlight_absorbed_by_an_opaque_piece_percent": 45, "daylight_through_a_10_nm_film_percent": 40, "width_of_hyperbolic_range_eV": 0.0, "absorption_of_a_small_sphere_in_water_um2_per_um3": {"400 to 700 nm": 21, "700 to 1350 nm": 9.2}, "mean_interband_ε2_from_800_to_2500_nm": 21}, "ground_state": {"method": "r²SCAN", "program": "dft", "energy_above_hull_meV_per_atom": 10, "magnetic_order": "none"}, "notes_on_the_results": {"notes": ["The free electrons' plasma energy is 4.51 eV (4.8 across c and 3.8 along c). The plasmon is given for light polarised across c, where the crystal conducts best. That polarisation's ε₁ first rises through zero at 2.32 eV, but with an ε₂ of 9.2 that is too damped to count as a plasmon. The lowest zero that is sharp, or has little loss, is the plasmon at 13.27 eV.", "Up to 8 eV, the mean ε₂ of the transitions between bands has local peaks of 11 at 3.8 eV and 11 at 5.3 eV. For light polarised across c, the ε₂ of the transitions between bands is already over 1 at 0.3 eV, the lowest energy that is looked at, so no onset is given. A clear window, in which it stays under 1 just above the plasmon, is looked for only where the plasmon lies under 5 eV.", "At 633 nm, depending on the polarisation, it reflects 50% across c and 45% along c, a contrast of 5 points.", "The absorption of a small sphere of it in water has no strong, clear peak between 0.5 and 5 eV, but rises to 44 μm² per μm³ by 5 eV. The sphere's plasmon needs ε₁ near −3.5 and a small ε₂.", "From 2.05 eV to 2.32 eV, ε₁ is negative for one polarisation and positive for another, and that is the widest of several such stretches. But to count as hyperbolic it has to be larger in size than ε₂ in both, and no such range is 0.05 eV wide. Within that stretch it comes nearest at 2.17 eV, where ε is −0.93 + 10i across c and 0.94 + 10i along c."]}, "run_times": {"this_property": ["r²SCAN single point with independent-particle optics (10 atoms, 507 k-points, 153 bands, k·p interpolation between the k-points): 1.7 min on 4 vCPUs (AMD EPYC)."]}}